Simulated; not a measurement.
{"formula": "MnIrGe", "space_group": "P-62m", "property": "relaxed structure and formation energy", "method": {"name": "r²SCAN", "program": "our DFT code", "known_error": "On magnetic metals in our tests, it missed measured formation enthalpies by 0.08 eV per atom and volumes by 2% on average. Its competing phases and elements may have used one too. Put on one zero, their energies agreed within 0.13 meV per atom in nine of ten, but about one magnetic run in fifty ended in another state."}, "notes": ["A learned potential took the relaxation's first steps, and DFT finished it. No distortion of lower symmetry was looked for, except any that an order of spins or orbitals brings, so the crystal may be unstable against one.", "The values with spin–orbit coupling rest on a further run, with no atom moved and the spins started along c. All the others leave it out. In our tests on six compounds, our DFT code and VASP differed by 0.01 eV per atom on average in the coupling's effect on the formation energy.", "The hull is built from a list of measured and predicted phases of these elements, in the same method. Most of those were relaxed by a learned potential and then loosely by DFT, which in a few left the potential's cell as it was.", "In our tests the cohesive energies of 22 transition metals missed by 0.4 eV per atom on average, and a compound carries its elements' errors in proportion.", "The states at the Fermi level are averaged over about 0.1 eV.", "A label such as Ge1 counts that element's sites, in the structure's order.", "The formation energy is relative to antiferromagnetic δ-Mn (lower in r²SCAN than its usual form), fcc Ir and diamond Ge.", "r²SCAN can give a metal moments that are too large, or that the real one lacks, and can choose the wrong order.", "r²SCAN's large moments on Mn made several metals' volumes over 5% too large in our tests."], "values": {"formation_energy_eV_per_atom": -0.414, "energy_above_hull_meV_per_atom": 7, "cohesive_energy_eV_per_atom": 5.16, "band_gap_eV": 0.0, "states_at_fermi_level_per_eV_per_atom": 0.26, "unenhanced_sommerfeld_coefficient_mJ_per_K2_per_mol_of_atoms": 0.61, "density_g_per_cm3": 11.79, "volume_Å3_per_atom": 15.02, "magnetic_order": "ferromagnetic", "kind_of_order_is_decided_in_this_method": true, "net_moment_μB_per_formula_unit": 4.04, "formation_energy_with_spin_orbit_eV_per_atom": -0.399, "band_gap_with_spin_orbit_eV": 0.0, "states_at_fermi_level_with_spin_orbit_per_eV_per_atom": 0.27, "dimensions_of_bonding": 3, "is_polar": false, "nearest_neighbours_Å": {"Ir–Ge": 2.45, "Mn–Ge": 2.67}, "neighbours": {"Mn": "5 Ge (1 at 2.67 and 4 at 2.70 Å) and 6 Ir (2 at 2.84 and 4 at 2.98 Å)", "Ir": "4 Ge (2 at 2.45 and 2 at 2.49 Å), 6 Mn (2 at 2.84 and 4 at 2.98 Å) and 2 Ir at 2.89 Å", "Ge1": "6 Ir at 2.49 Å and 3 Mn at 2.67 Å", "Ge2": "3 Ir at 2.45 Å and 6 Mn at 2.70 Å"}, "shortest_distances_of_other_pairs_Å": {"Mn–Mn": 3.4, "Ge–Ge": 3.71}, "lowest_mixture_of_other_formulas": [{"formula": "Ir4Ge5", "space_group": "P-4c2", "share_of_atoms": 0.462, "formation_energy_eV_per_atom": -0.355, "structure_is_from": "the Materials Project"}, {"formula": "Mn3IrGe", "space_group": "P2_13", "share_of_atoms": 0.385, "formation_energy_eV_per_atom": -0.333, "structure_is_from": "the Materials Project"}, {"formula": "Mn2Ir", "space_group": "Cmcm", "share_of_atoms": 0.154, "formation_energy_eV_per_atom": -0.408, "structure_is_from": "Alexandria"}], "energy_above_that_mixture_meV_per_atom": -59}, "structure": {"cell": {"a": 6.49, "c": 3.706}, "sites": [["Mn", "3f", 0.411, 0, 0], ["Ir", "3g", 0.743, 0, 0.5], ["Ge", "1a", 0, 0, 0], ["Ge", "2d", "1/3", "2/3", 0.5]], "relaxed_in": "r²SCAN", "before_relaxation": {"source": "a calculated one from the Open Quantum Materials Database", "space_group": "P-62m", "cell": {"a": 6.514, "c": 3.701}, "sites": [["Mn", "3f", 0.4128, 0, 0], ["Ir", "3g", 0.7421, 0, 0.5], ["Ge", "1a", 0, 0, 0], ["Ge", "2d", "1/3", "2/3", 0.5]]}}, "notes_on_the_results": {"notes": ["The crystal lies 7 meV per atom above another structure of this formula, one built by analogy with a form of MnRhGe, in space group Ima2. That structure has a formation energy of −0.421 eV per atom and 14.9 Å³ per atom, and is listed with 18 atoms in its primitive cell. On its own mesh of k-points, that structure's gap is zero in r²SCAN.", "The relaxed crystal is itself among the listed phases, one built by analogy with a form of MnRhGe.", "Its electrons could fill whole bands, but these overlap the next by at least 1.56 eV."]}, "run_times": {"relaxation_and_ground_state": ["The learned potential PET-OMat, first guess at the structure, which DFT may not use (9 atoms): 9 s on 4 vCPUs (AMD EPYC).", "Our DFT code, r²SCAN single point, 5 runs (9 atoms, spin-polarised): from 14 s (96 k-points) to 34 s (832 k-points) on 4 vCPUs (AMD EPYC), summing to 1.9 min.", "Our DFT code, r²SCAN single point, 9 runs (spin-polarised): from 15 s (18 atoms, 6×6×6 k-mesh, light settings) to 51 s (36 atoms, 108 k-points, light settings) on 16 vCPUs, summing to 4.7 min.", "Our DFT code, r²SCAN relaxation, 3 runs (spin-polarised): from 21 s (9 atoms, 360 k-points, 5 steps) to 60 s (18 atoms, 180 k-points, 6 steps) on 16 vCPUs (AMD EPYC), summing to 2.1 min.", "Our DFT code, r²SCAN single point with band energies (9 atoms, 832 k-points, bands at 148 k-points, spin-polarised): 27 s on 16 vCPUs (AMD EPYC).", "Our DFT code, r²SCAN single point with density of states (9 atoms, 200 k-points, 1,600-point k-mesh for the density of states, spin-polarised): 17 s on 16 vCPUs (AMD EPYC).", "Our DFT code, r²SCAN+SOC single point with density of states (9 atoms, 200 k-points, 1,600-point k-mesh for the density of states): 2.0 min on 16 vCPUs (AMD EPYC).", "Together these used 2.7 vCPU-hours."]}}